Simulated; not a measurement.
{"formula": "ZrCoZn2", "space_group": "Cmcm", "property": "electric field gradients and quadrupole couplings", "method": {"name": "r²SCAN", "program": "dft", "known_error": "In our tests on 74 crystals, none a known magnet or with a U, 83 quadrupole couplings lay typically 10% from the measured ones, but small ones can be far off, and in four salts with nearly degenerate d orbitals Fe's Mössbauer splittings were mostly 1.6 to 3 times too large."}, "notes": ["The gradients are for atoms at rest. Vzz is the tensor's principal value of largest size. A coupling is the size of eQVzz/h, for the isotope's tabulated quadrupole moment Q (Stone, IAEA, INDC(NDS)-0833, 2021).", "The gradients are those of the magnetic state, whose order, uneven filling of the orbitals or slight distortion can give a site a gradient or an asymmetry that the structure's symmetry forbids. Where it makes a site's atoms differ, the largest is given. An NQR line leaves out the hyperfine field of that order, which would split it.", "The remaining notes are on the crystal's structure and ground state.", "r²SCAN puts the magnetic metals Cr, Fe and Co too low in energy beside many of their compounds, so one that has been made can seem unstable, most of all where that element is among its competing phases.", "r²SCAN can give a metal moments that are too large, or that the real one lacks, and can choose the wrong order."], "caution": "Some of these results are doubtful; see the notes after them.", "structure": {"cell": {"a": 3.985, "b": 8.839, "c": 6.865}, "sites": [["Zr", "4c", 0, 0.0713, 0.25], ["Co", "4c", 0, 0.7769, 0.25], ["Zn", "8f", 0, 0.3616, 0.057]], "relaxed_in": "r²SCAN", "starting_structure": "a calculated one from the Alexandria database"}, "values": {"sites": {"Zr": {"Vzz_1e21_V_per_m2": 6.2, "asymmetry": 0.41, "isotope": "91Zr", "quadrupole_coupling_size_MHz": 26.4, "highest_NQR_line_MHz": 7.67}, "Co": {"Vzz_1e21_V_per_m2": -3.74, "asymmetry": 0.27, "Vzz_axis": "along a", "isotope": "59Co", "quadrupole_coupling_size_MHz": 37.9, "highest_NQR_line_MHz": 8.07}, "Zn": {"Vzz_1e21_V_per_m2": 3.38, "asymmetry": 0.97, "isotope": "67Zn", "quadrupole_coupling_size_MHz": 9.97, "highest_NQR_line_MHz": 2.65}}}, "ground_state": {"method": "r²SCAN", "program": "dft", "energy_above_hull_meV_per_atom": 107, "magnetic_order": "antiferromagnetic"}, "notes_on_the_results": {"notes": ["By Löwdin's projections, Co's d orbitals hold 8.05 electrons, and dxy + dx²−y² − (dxz + dyz)/2 − dz² is −0.08, with z along the axis of Vzz. These counts move charge from anions to cations, so they compare only between sites with like neighbours, and to about 0.03 electron. A positive imbalance makes Vzz more positive, but uneven p orbitals, which aren't counted, often outweigh it.", "At Zr and Zn, a coarser mesh of k-points may change the gradient by up to a quarter, or by 0.04 × 10²¹ V/m² where it is small.", "Where the asymmetry is near 1, Vzz's sign and axis say little."]}, "run_times": {"this_property": ["r²SCAN single point with electric field gradients, 2 runs (16 atoms, spin-polarised): 33 s (360 k-points) and 75 s (770 k-points) on 16 vCPUs.", "r²SCAN single point (16 atoms, 400 k-points, spin-polarised): 71 s on 16 vCPUs (Intel Xeon).", "Together these used 48 vCPU-minutes."]}}